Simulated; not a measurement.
{"material": "amorphous Hf₇₈Al₂₂ oxide", "family": "amorphous high-κ oxides", "design": {"base": "Hf", "second": "Al", "second_percent": 22, "third": null, "third_percent": 0, "fourth": null, "fourth_percent": 0, "nitrogen": 0}, "nominal_atomic_percent": {"Al": 7.61, "Hf": 26.99, "O": 65.4}, "method": "One cell of this glass, which learned potentials quenched from the melt and DFT then relaxed. One cell's values scatter about the glass's. Springs kept the hot anions from pairing. So fast a quench leaves more disorder than a real glass has, and the composition may really crystallise or unmix. VASP then calculated the cells in r²SCAN+rVV10 at one k-point, without spin. A cell counts as relaxed if no force is over 0.15 eV/Å. A learned potential proposes how the ions follow a strain or a field, and directions in which it slides are pinned. That can leave one cell's modulus a fifth too high. The moduli are Voigt's averages, an upper bound. Neighbours are counted within 1.32 times the cation's usual distance to its three nearest anions, and their means are over the cations. The mean bond length averages each kind of bond's median. The formation energy is from the elements' crystals and molecules, whose runs had their own cutoff and k-meshes, with no correction. The electrons' responses are plain r²SCAN's. The spectrum is of independent electrons on a finer mesh, with the empty bands raised by HSE06's shift. Tauc's line is fitted where α is 30,000 to 200,000 per cm, and no gap is given where it ends well below the cells' lowest transitions. The index is at 633 nm, from ε∞ in a finite field, with that spectrum's dispersion.", "check_against_measurements": {"summary": "Against measurements on dense films and bulk glasses of oxides and oxynitrides, this method's mean error, and its root-mean-square error in a change, were: density 1% low and 5% (45 cases); Young's modulus 18% low and 21% (29 cases); index 1% high and 3% (34 cases); dielectric constant κ 3% low and 37% (76 cases); Tauc gap 13% low and 23% (31 cases, and 1 with no value). Over amorphous materials of all sorts, they were 1% high and 2% for 50 bond lengths, and 1% high and 13% for 53 coordination numbers. No formation energy or thermal conductivity was compared.", "properties": {"density": {"bar": "met", "least_change_taken_as_resolved": "12%"}, "Young's modulus": {"bar": "missed, with an error in a change of 21% (23% among films), against a bar of 11% and 64% for predicting no change", "least_change_taken_as_resolved": "26%"}, "refractive index": {"bar": "missed, with an error in a change of 4.1% among films, against a bar of 3.5% and 19% for predicting no change", "least_change_taken_as_resolved": "7%"}, "dielectric constant κ": {"bar": "missed, with an error in a change of 37% (45% among films), against a bar of 15% and 90% for predicting no change", "least_change_taken_as_resolved": "57%"}, "Tauc gap": {"bar": "missed, with an error in a change of 23%, against a bar of 9% and 39% for predicting no change", "least_change_taken_as_resolved": "26%"}, "mean bond length": {"bar": "missed, with an error in a change of 2.7% among films, against a bar of 2% and 22% for predicting no change", "least_change_taken_as_resolved": "4%"}, "mean coordination number": {"bar": "missed, with an error in a change of 13% (15% among films), against a bar of 10% and 69% for predicting no change", "least_change_taken_as_resolved": "17%"}}}, "atoms_in_the_cell": {"Al": 8, "Hf": 28, "O": 68}, "density_g_per_cm3": 8.522, "youngs_modulus_gpa": 168.14, "mean_coordination": 6.056, "mean_bond_length_angstrom": 2.058, "formation_energy_ev_per_atom": -3.632, "static_dielectric_constant": 17.659, "refractive_index": 2.036, "tauc_gap_ev": 5.223, "bulk_modulus_gpa": 150.176, "shear_modulus_gpa": 64.01, "electronic_dielectric_constant": 4.032, "hse06_gap_between_levels_at_gamma_ev": 4.971, "failures": [], "structure_from_the_learned_potential": {"cubic_cell_side_angstrom": 10.731, "positions_angstrom": {"Al": [[7.186, 10.617, 5.525], [8.755, 6.816, 1.063], [8.778, 8.501, 5.06], [6.282, 7.649, 6.348], [5.956, 2.634, 6.847], [7.97, 3.523, 1.7], [6.15, 8.497, 2.151], [8.315, 3.135, 4.774]], "Hf": [[4.476, 5.03, 7.797], [3.253, 2.983, 4.757], [2.114, 2.116, 7.699], [3.988, 7.049, 10.396], [0.535, 0.865, 5.095], [0.931, 8.18, 5.38], [8.142, 0.561, 2.84], [3.835, 6.705, 4.416], [6.839, 8.17, 9.459], [9.568, 3.006, 7.531], [7.671, 5.841, 3.591], [5.087, 4.278, 2.362], [2.01, 5.624, 2.022], [0.606, 7.965, 9.833], [2.037, 10.584, 10.667], [9.335, 6.431, 7.776], [0.385, 4.711, 5.136], [3.217, 8.219, 7.606], [9.728, 10.223, 7.97], [7.153, 4.647, 9.838], [1.526, 4.783, 9.593], [10.586, 9.544, 2.243], [4.241, 10.715, 6.032], [3.076, 9.388, 2.91], [7.883, 0.931, 10.431], [0.519, 2.68, 2.063], [5.049, 1.064, 2.086], [4.532, 2.188, 9.652]], "O": [[0.909, 0.945, 1.173], [4.402, 2.709, 0.909], [7.174, 3.831, 3.413], [9.842, 7.347, 6.032], [2.538, 1.231, 5.746], [5.979, 1.021, 6.13], [10.082, 2.689, 5.392], [6.533, 4.559, 1.05], [1.436, 9.87, 3.939], [10.097, 0.379, 3.509], [9.057, 4.876, 4.674], [3.669, 10.551, 1.278], [5.598, 8.042, 0.49], [5.576, 5.798, 3.688], [0.606, 4.643, 3.059], [1.618, 2.251, 3.679], [2.675, 1.384, 9.587], [5.748, 9.295, 6.05], [4.983, 8.174, 8.733], [8.831, 5.264, 1.862], [4.764, 2.572, 3.471], [3.166, 10.152, 7.578], [5.886, 3.466, 8.544], [3.011, 6.211, 8.627], [2.675, 8.625, 9.785], [7.419, 7.261, 5.058], [7.6, 7.492, 2.249], [1.727, 6.242, 5.257], [6.379, 10.236, 2.071], [4.748, 8.185, 3.213], [7.809, 9.865, 9.411], [5.395, 5.738, 9.467], [5.91, 0.921, 10.152], [0.595, 3.239, 8.745], [4.187, 0.103, 3.871], [8.19, 3.037, 10.617], [4.722, 6.656, 6.413], [0.015, 6.062, 9.273], [7.838, 1.411, 4.603], [3.952, 5.612, 1.226], [10.106, 7.912, 0.828], [1.949, 3.66, 6.187], [0.075, 9.895, 6.127], [9.039, 10.594, 1.122], [10.112, 8.285, 3.78], [7.928, 6.586, 10.243], [1.587, 9.122, 1.371], [8.348, 9.732, 6.522], [1.866, 6.528, 0.197], [7.783, 9.678, 4.095], [7.289, 7.144, 7.712], [7.668, 3.135, 6.478], [0.424, 10.051, 9.546], [3.113, 8.506, 5.452], [1.43, 3.97, 0.708], [2.386, 7.332, 3.043], [4.251, 1.744, 7.576], [1.284, 7.948, 7.502], [3.252, 4.748, 3.593], [9.318, 2.565, 2.404], [8.859, 1.319, 8.623], [10.388, 4.872, 6.952], [9.647, 8.254, 8.643], [4.771, 3.818, 6.102], [3.185, 3.759, 8.769], [0.284, 1.278, 7.226], [8.54, 4.602, 8.456], [6.979, 1.846, 1.717]]}}, "structure_relaxed_by_dft": {"cubic_cell_side_angstrom": 10.708, "positions_angstrom": {"Al": [[7.166, 10.585, 5.519], [8.741, 6.803, 1.065], [8.769, 8.484, 5.041], [6.272, 7.627, 6.342], [5.935, 2.635, 6.829], [7.961, 3.523, 1.697], [6.141, 8.477, 2.152], [8.301, 3.129, 4.765]], "Hf": [[4.456, 5.023, 7.779], [3.243, 2.972, 4.73], [2.108, 2.095, 7.684], [3.982, 7.036, 10.379], [0.54, 0.853, 5.075], [0.932, 8.165, 5.35], [8.119, 0.559, 2.842], [3.83, 6.68, 4.417], [6.821, 8.158, 9.435], [9.549, 3.0, 7.516], [7.653, 5.828, 3.592], [5.075, 4.264, 2.353], [1.989, 5.622, 2.015], [0.601, 7.946, 9.799], [2.057, 10.54, 10.628], [9.32, 6.413, 7.755], [0.384, 4.708, 5.137], [3.201, 8.212, 7.592], [9.71, 10.207, 7.959], [7.14, 4.653, 9.82], [1.51, 4.77, 9.565], [10.575, 9.55, 2.206], [4.229, 10.692, 6.02], [3.069, 9.363, 2.899], [7.861, 0.937, 10.416], [0.515, 2.667, 2.048], [5.04, 1.057, 2.07], [4.518, 2.202, 9.631]], "O": [[0.906, 0.898, 1.192], [4.391, 2.72, 0.909], [7.162, 3.817, 3.407], [9.842, 7.308, 5.995], [2.535, 1.224, 5.724], [5.969, 1.015, 6.129], [10.065, 2.689, 5.38], [6.527, 4.564, 1.053], [1.433, 9.858, 3.923], [10.069, 0.376, 3.505], [9.037, 4.868, 4.68], [3.671, 10.522, 1.263], [5.596, 8.024, 0.488], [5.562, 5.774, 3.694], [0.606, 4.624, 3.061], [1.612, 2.241, 3.661], [2.676, 1.384, 9.575], [5.737, 9.27, 6.045], [4.969, 8.165, 8.708], [8.824, 5.248, 1.858], [4.761, 2.564, 3.465], [3.132, 10.154, 7.571], [5.872, 3.472, 8.527], [2.994, 6.204, 8.602], [2.671, 8.617, 9.757], [7.408, 7.243, 5.054], [7.586, 7.472, 2.251], [1.758, 6.226, 5.258], [6.37, 10.215, 2.047], [4.735, 8.157, 3.198], [7.791, 9.858, 9.39], [5.378, 5.736, 9.449], [5.88, 0.925, 10.152], [0.591, 3.21, 8.736], [4.185, 0.098, 3.857], [8.183, 3.042, 10.598], [4.712, 6.646, 6.398], [10.7, 6.043, 9.268], [7.825, 1.401, 4.607], [3.939, 5.617, 1.227], [10.075, 7.91, 0.825], [1.947, 3.642, 6.175], [0.081, 9.859, 6.115], [9.021, 10.58, 1.114], [10.097, 8.285, 3.761], [7.911, 6.578, 10.226], [1.6, 9.081, 1.353], [8.34, 9.695, 6.505], [1.86, 6.515, 0.185], [7.748, 9.647, 4.081], [7.274, 7.115, 7.701], [7.643, 3.134, 6.466], [0.42, 10.034, 9.522], [3.112, 8.513, 5.443], [1.424, 3.957, 0.709], [2.362, 7.322, 3.058], [4.243, 1.752, 7.554], [1.266, 7.923, 7.509], [3.24, 4.73, 3.568], [9.296, 2.557, 2.414], [8.842, 1.325, 8.611], [10.396, 4.858, 6.962], [9.61, 8.238, 8.622], [4.75, 3.817, 6.085], [3.169, 3.754, 8.755], [0.277, 1.268, 7.198], [8.518, 4.591, 8.431], [6.968, 1.849, 1.708]]}}, "run_times": ["melt and quench on the learned potential PET-MAD-S 1.6 (with VASP's single points, to correct its pressure), 5 runs (101 to 104 atoms): 5,111 to 7,971 s each on 4 vCPUs (AMD EPYC).", "r²SCAN+rVV10 relaxation in VASP, 6 runs (101 to 104 atoms): 282 to 773 s each on 16 vCPUs (AMD EPYC).", "r²SCAN response to a field in VASP, 4 runs (101 to 104 atoms): 739 to 1,654 s each on 16 vCPUs (AMD EPYC, Intel Xeon).", "r²SCAN+rVV10 force constants in VASP, 4 runs (101 to 104 atoms): 482 to 807 s each on 16 vCPUs (AMD EPYC, Intel Xeon).", "r²SCAN+rVV10 elastic constants in VASP, 6 runs (101 to 104 atoms): 769 to 1,185 s each on 16 vCPUs (AMD EPYC, Intel Xeon).", "HSE06 levels in VASP, 4 runs (101 to 104 atoms): 216 to 377 s each on 16 vCPUs (AMD EPYC, Intel Xeon).", "r²SCAN optical spectrum in VASP, 4 runs (101 to 104 atoms): 528 to 768 s each on 16 vCPUs (AMD EPYC, Intel Xeon).", "melt and quench on the learned potential PET-MAD-S 1.6 (104 atoms): 3,238 s on 4 vCPUs (Intel Xeon)."]}